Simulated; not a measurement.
{"formula": "MgCd5P2Cl6", "space_group": "P-3m1", "property": "relaxed structure and formation energy", "method": {"name": "r²SCAN+rVV10", "program": "dft"}, "notes": ["A learned potential took the relaxation's first steps, and DFT finished it. No distortion of lower symmetry was looked for, except any that an order of spins or orbitals brings, so the crystal may be unstable against one.", "The hull is built from a list of measured and predicted phases of these elements, in the same method. Most of those were relaxed by a learned potential and then loosely by DFT, which in a few left the potential's cell as it was.", "A label such as Cd1 counts that element's sites, in the structure's order.", "The formation energy is relative to hcp Mg, hcp Cd, black P (measured enthalpies usually start from red P or else from white P, which lies higher) and Cl₂ molecules.", "Our list of phases has no other structure of this formula, so none was compared.", "The gap in r²SCAN+rVV10 is typically 20 to 30% too narrow, by our tests."], "values": {"formation_energy_eV_per_atom": -1.134, "energy_above_hull_meV_per_atom": 13, "cohesive_energy_eV_per_atom": 2.81, "band_gap_eV": 2.67, "gap_is_direct": false, "least_direct_gap_eV": 2.8, "density_g_per_cm3": 4.11, "volume_Å3_per_atom": 24.88, "magnetic_order": "none", "dimensions_of_bonding": 3, "is_polar": false, "nearest_neighbours_Å": {"Cd–P": 2.43, "Mg–Cl": 2.54}, "neighbours": {"Mg": "6 Cl at 2.54 Å [MgCl₆ octahedron, angles 86 to 94°]", "Cd1": "1 P at 2.45 Å and 3 Cl at 2.61 Å [CdPCl₃, with angles of 94 and 122°]", "Cd2": "2 P at 2.43 Å (180° apart) and 4 Cl at 3.09 Å", "P": "4 Cd (3 at 2.43 and 1 at 2.45 Å)", "Cl": "1 Mg at 2.54 Å and 3 Cd (1 at 2.61 and 2 at 3.09 Å)"}, "shortest_distances_of_other_pairs_Å": {"Cd–Cd": 3.76}, "lowest_mixture_of_other_formulas": [{"formula": "Cd4P2Cl3", "space_group": "Pa-3", "share_of_atoms": 0.643, "formation_energy_eV_per_atom": -0.803, "structure_is_from": "the Materials Project"}, {"formula": "MgCl2", "space_group": "R-3m", "share_of_atoms": 0.214, "formation_energy_eV_per_atom": -2.229, "structure_is_from": "the Materials Project"}, {"formula": "CdCl2", "space_group": "R-3m", "share_of_atoms": 0.107, "formation_energy_eV_per_atom": -1.429, "structure_is_from": "the Materials Project"}, {"formula": "Cd", "share_of_atoms": 0.036}], "energy_above_that_mixture_meV_per_atom": 13}, "structure": {"cell": {"a": 7.522, "c": 7.109}, "sites": [["Mg", "1a", 0, 0, 0], ["Cd", "2d", "1/3", "2/3", 0.0035], ["Cd", "3f", 0.5, 0, 0.5], ["P", "2d", "1/3", "2/3", 0.348], ["Cl", "6i", 0.1641, 0.8359, 0.8072]], "relaxed_in": "r²SCAN+rVV10", "before_relaxation": {"source": "a calculated one, made by putting other elements into a structure from the Materials Project or the Crystallography Open Database and relaxing it with the learned potential PET-OMat", "space_group": "P-3m1", "cell": {"a": 7.696, "c": 7.185}, "sites": [["Mg", "1a", 0, 0, 0], ["Cd", "2d", "1/3", "2/3", 0.0079], ["Cd", "3f", 0.5, 0, 0.5], ["P", "2d", "1/3", "2/3", 0.3538], ["Cl", "6i", 0.1646, 0.8354, 0.8115]]}}, "notes_on_the_results": {"notes": ["Through its 6 Cl, Mg shares corners with 18 Cd. Through its 1 P and 3 Cl, Cd1 shares edges with 3 Cd, and corners with 3 Mg and 3 Cd (Cd–P–Cd 116°). Through its 2 P and 4 Cl, Cd2 shares edges with 6 Cd, and corners with 4 Mg and 2 Cd (Cd–P–Cd 116°).", "No moments survive from a start with parallel spins.", "The band gap is indirect, from L to Γ. The least direct gap lies at Γ."], "on_the_method": {"known_error": "On compounds with a large volume per atom in our tests, it missed measured formation enthalpies by 0.06 eV per atom and volumes by 1.7% on average. Its competing phases and elements may have used any of our builds. Put on one zero, their energies agreed within 0.13 meV per atom in nine of ten, but about one magnetic run in fifty ended in another state."}}, "run_times": {"relaxation_and_ground_state": ["The learned potential PET-MAD, first guess at the structure, which DFT may not use (14 atoms): 12 s on 4 vCPUs (Intel Xeon).", "r²SCAN+rVV10 single point, 2 runs (14 atoms): 13 s (150 k-points) and 18 s (36 k-points, spin-polarised) on 4 vCPUs (Intel Xeon).", "r²SCAN+rVV10 relaxation (14 atoms, 36 k-points, 6 steps): 14 s on 4 vCPUs (AMD EPYC 9R45).", "r²SCAN+rVV10 single point with band energies, 2 runs (14 atoms, 36 k-points): 17 s (bands at 22 k-points) and 25 s (bands at 40 k-points) on 4 vCPUs (Intel Xeon).", "Together these used 6.6 vCPU-minutes."]}}